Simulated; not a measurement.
{"formula": "MgTaF6", "space_group": "C2/m", "property": "infrared spectrum", "method": {"name": "r²SCAN, from the harmonic vibrations at Γ and the Born charges, with those charges from Berry phases, and with the electronic permittivity in HSE06", "program": "dft", "known_error": "In our tests of r²SCAN on 200 measured infrared and Raman lines of 41 crystals, half of the frequencies were within 1.6% and nine in ten within 7%, soft ones worst, but no intensity was compared with a measurement; none of those tests was on a magnet."}, "notes": ["In our tests HSE06's electronic permittivity was 5% below the measured one in MnO, and 7 to 25% below PBEsol+U's in four oxides.", "By symmetry, the optical modes are 5Ag + 4Bg, seen in Raman spectra alone; and 5Au + 7Bu, seen in infrared spectra alone.", "Only a few kinds of bond are examined in naming a mode's motion, so it may also stretch others.", "The lines are at their harmonic, transverse frequencies, and a negative one is imaginary. Stability away from Γ wasn't calculated. Intensities are areas, averaged over directions and for a mole of the formula as it's written. A relative one has the largest as 100, and is null where symmetry forbids the line. Brackets give the direction of the field that is absorbed. Only the main shares of the kinetic energy are given.", "The values leave out spin–orbit coupling.", "The remaining notes are on the crystal's structure and ground state.", "The magnetic orders were compared without spin–orbit coupling, which is strong on Ta, and can change which is lowest.", "r²SCAN can choose the wrong magnetic order, or give one to a crystal that really has none."], "caution": "Some of these results are doubtful; see the notes after them.", "values": {"infrared_active_lines": 12, "strongest_line_cm-1": 539, "its_intensity_km_per_mol": 606, "total_intensity_km_per_mol": 2552, "highest_polar_longitudinal_frequency_cm-1": 669, "lines": [{"frequency_cm-1": -23, "symmetry": "Bg", "relative_intensity": null, "raman_active": true, "kinetic_energy": "F 100%"}, {"frequency_cm-1": 87, "symmetry": "Bg", "relative_intensity": null, "raman_active": true, "kinetic_energy": "F 100%"}, {"frequency_cm-1": 120, "symmetry": "Au (∥ b)", "relative_intensity": 5, "raman_active": false, "kinetic_energy": "F 92%"}, {"frequency_cm-1": 125, "symmetry": "Ag", "relative_intensity": null, "raman_active": true, "kinetic_energy": "F 100%"}, {"frequency_cm-1": 137, "symmetry": "Bu (⊥ b)", "relative_intensity": 12, "raman_active": false, "kinetic_energy": "F 92%"}, {"frequency_cm-1": 167, "symmetry": "Bu (⊥ b)", "relative_intensity": 17, "raman_active": false, "kinetic_energy": "F 67%, Ta 27%"}, {"frequency_cm-1": 192, "symmetry": "Au (∥ b)", "relative_intensity": 0, "raman_active": false, "kinetic_energy": "F 99%"}, {"frequency_cm-1": 239, "symmetry": "Bu (⊥ b)", "relative_intensity": 18, "raman_active": false, "kinetic_energy": "F 72%, Ta 17%"}, {"frequency_cm-1": 244, "symmetry": "Ag", "relative_intensity": null, "raman_active": true, "kinetic_energy": "F 100%"}, {"frequency_cm-1": 249, "symmetry": "Au (∥ b)", "relative_intensity": 31, "raman_active": false, "kinetic_energy": "F 79%"}, {"frequency_cm-1": 268, "symmetry": "Bg", "relative_intensity": null, "raman_active": true, "kinetic_energy": "F 100%"}, {"frequency_cm-1": 270, "symmetry": "Ag", "relative_intensity": null, "raman_active": true, "kinetic_energy": "F 100%"}, {"frequency_cm-1": 356, "symmetry": "Bu (⊥ b)", "relative_intensity": 25, "raman_active": false, "kinetic_energy": "Mg 80%", "motion": "stretches Mg–F"}, {"frequency_cm-1": 367, "symmetry": "Bu (⊥ b)", "relative_intensity": 18, "raman_active": false, "kinetic_energy": "Mg 82%", "motion": "stretches Mg–F"}, {"frequency_cm-1": 371, "symmetry": "Au (∥ b)", "relative_intensity": 12, "raman_active": false, "kinetic_energy": "Mg 79%", "motion": "stretches Mg–F"}, {"frequency_cm-1": 446, "symmetry": "Bg", "relative_intensity": null, "raman_active": true, "kinetic_energy": "F 100%", "motion": "stretches Ta–F and Mg–F"}, {"frequency_cm-1": 452, "symmetry": "Ag", "relative_intensity": null, "raman_active": true, "kinetic_energy": "F 100%", "motion": "stretches Ta–F"}, {"frequency_cm-1": 508, "symmetry": "Bu (⊥ b)", "relative_intensity": 89, "raman_active": false, "kinetic_energy": "F 91%", "motion": "stretches Ta–F and Mg–F"}, {"frequency_cm-1": 539, "symmetry": "Au (∥ b)", "relative_intensity": 100, "raman_active": false, "kinetic_energy": "F 88%", "motion": "stretches Ta–F and Mg–F"}, {"frequency_cm-1": 541, "symmetry": "Bu (⊥ b)", "relative_intensity": 94, "raman_active": false, "kinetic_energy": "F 88%", "motion": "stretches Ta–F and Mg–F"}, {"frequency_cm-1": 671, "symmetry": "Ag", "relative_intensity": null, "raman_active": true, "kinetic_energy": "F 100%", "motion": "stretches Ta–F"}]}, "structure": {"cell": {"a": 8.987, "b": 5.749, "c": 5.218, "beta": 120.56}, "sites": [["Mg", "2a", 0, 0, 0], ["Ta", "2d", 0, 0.5, 0.5], ["F", "4i", 0.2453, 0, 0.3213], ["F", "8j", 0.0485, 0.2436, 0.7852]], "relaxed_in": "r²SCAN", "starting_structure": "a guess, made by putting other elements into a structure that a learned potential had relaxed, and scaling its cell"}, "ground_state": {"method": "r²SCAN", "program": "dft", "energy_above_hull_meV_per_atom": 74, "magnetic_order": "ferromagnetic", "kind_of_order_is_decided_in_this_method": false}, "notes_on_the_results": {"notes": ["The second strongest line, at 541 cm⁻¹, is 94% as strong as the strongest, so a small error could make them change places.", "The Born charges, as means over directions and each element's atoms, are 2.39 for Mg, 4.20 for Ta and −1.10 for F. A line's dipole needn't follow from the mean Born charges, since their principal values run from −2.10 to −0.52 for F.", "The lowest vibration at Γ, at 23i cm⁻¹, is too near zero to tell whether the crystal would distort.", "The remaining notes are on the crystal's structure and ground state.", "The crystal's relaxation began in space group Fm-3m with 8 atoms in the primitive cell, and didn't keep that symmetry.", "The magnetic order is undecided, since the lowest states are too close to rank with confidence.", "The gap depends on the order: in r²SCAN and on the same k-points, another state, with opposed spins and no net moment, has a gap that is 0.06 eV wider.", "Without a U, the gap in r²SCAN of a compound with moments on an open d shell can be several times too narrow."]}, "run_times": {"this_property": ["r²SCAN finite-difference Γ-point phonons with their ground state (8 atoms, 192 k-points, spin-polarised): 1.7 min on 16 vCPUs (Intel Xeon).", "r²SCAN single point with Berry-phase polarisation, 15 runs (8 atoms, 7×7×7 k-mesh, spin-polarised): 7 to 26 s each on 16 vCPUs, summing to 4.7 min.", "HSE06 single point (8 atoms, 72 k-points, spin-polarised): 29 s on 16 vCPUs (Intel Xeon).", "HSE06 DFPT permittivity and Born charges with their ground state (8 atoms, 72 k-points, further k-points of its own for the field's response, spin-polarised): 5.0 min on 16 vCPUs (Intel Xeon).", "Together these used 3.2 vCPU-hours."]}}